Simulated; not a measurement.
{"formula": "Ba2PaAs3", "space_group": "C2/m", "property": "electric field gradients and quadrupole couplings", "method": {"name": "r²SCAN+rVV10", "program": "dft", "known_error": "In our tests on 74 crystals, 83 quadrupole couplings of various elements lay typically 10% from the measured ones, and within 25% four times in five, though small ones can be far off."}, "notes": ["The gradients are for atoms at rest. Vzz is the tensor's principal value of largest size. A coupling is the size of eQVzz/h, for the isotope's tabulated quadrupole moment Q (Stone, IAEA, INDC(NDS)-0833, 2021). A site's number counts its element's sites in the structure's order. The gradients are calculated with harder PAW data than usual, which can change the gradients at elements other than Pa by about a tenth.", "Spin–orbit coupling is left out, which can move the gradients at and beside Pa. In our tests it moved some heavy elements' by next to nothing, and Bi's in Bi₂Se₃ by over half.", "The remaining notes are on the crystal's structure and ground state.", "Few compounds of Pa have been made, so a missing competing phase is likelier than usual."], "caution": "The crystal's structure or ground state is in some doubt; see the notes after the results.", "values": {"sites": {"Ba1": {"Vzz_1e21_V_per_m2": -12.6, "asymmetry": 0.32, "isotope": "137Ba", "quadrupole_coupling_size_MHz": 71.7, "highest_NQR_line_MHz": 36.5}, "Ba2": {"Vzz_1e21_V_per_m2": 9.28, "asymmetry": 0.04, "isotope": "137Ba", "quadrupole_coupling_size_MHz": 52.9, "highest_NQR_line_MHz": 26.5}, "Ba3": {"Vzz_1e21_V_per_m2": -8.24, "asymmetry": 0.44, "isotope": "137Ba", "quadrupole_coupling_size_MHz": 47.0, "highest_NQR_line_MHz": 24.3}, "Pa": {"Vzz_1e21_V_per_m2": 3.78, "asymmetry": 0.18, "Vzz_axis": "at 60° to its shortest bond (to As)"}, "As1": {"Vzz_1e21_V_per_m2": -1.88, "asymmetry": 0.74, "isotope": "75As", "quadrupole_coupling_size_MHz": 14.2, "highest_NQR_line_MHz": 7.7}, "As2": {"Vzz_1e21_V_per_m2": -1.87, "asymmetry": 0.48, "isotope": "75As", "quadrupole_coupling_size_MHz": 14.0, "highest_NQR_line_MHz": 7.28}}}, "structure": {"cell": {"a": 7.685, "b": 13.291, "c": 7.888, "beta": 109.04}, "sites": [["Ba", "2a", 0, 0, 0], ["Ba", "2d", 0, 0.5, 0.5], ["Ba", "4g", 0, 0.3405, 0], ["Pa", "4h", 0, 0.1677, 0.5], ["As", "4i", 0.2002, 0, 0.7074], ["As", "8j", 0.2441, 0.1848, 0.289]], "relaxed_in": "r²SCAN+rVV10", "starting_structure": "a calculated one from the Alexandria database"}, "ground_state": {"method": "r²SCAN+rVV10", "program": "dft", "energy_above_hull_meV_per_atom": 0, "magnetic_order": "none"}, "notes_on_the_results": {"notes": ["The remaining notes are on the crystal's structure and ground state.", "At its size, the gap in r²SCAN+rVV10 is typically 20 to 40% too narrow, by our tests, and can be under half the real one."]}, "run_times": {"this_property": ["r²SCAN+rVV10 single point with electric field gradients (12 atoms, 96 k-points, 800 eV cutoff): 67 s on 16 vCPUs (Intel Xeon)."]}}